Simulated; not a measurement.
{"formula": "Hf3Ni2PdAl3", "space_group": "P-62m", "property": "orbital make-up of the electronic states", "method": {"name": "r²SCAN, with Löwdin's projections of the states", "program": "our DFT code", "known_error": "In our tests on 61 crystals, our DFT code and VASP agreed within 0.05 eV on a centre and 1 point on a share nine times in ten, but another choice of orbitals often changes a share by 10 to 60% of itself, and typically moves a centre by 0.1 eV, or by 0.3 for an early metal's d and 0.7 for a metal's p."}, "notes": ["Our DFT code projects the states on free atoms' orbitals, made orthogonal by Löwdin's method, and our own script averages over energy, so counts and shares are approximate.", "A shell's centre is the mean energy of the middle 80% of its filled states, over all its element's atoms, and its marks are the means around their 10% and 90% points. Its count includes its share of the bonds, so a formally empty shell has one too.", "Energies are from the Fermi level, and states are counted down to −12 eV, or −17 for Hf 5d and Al 3p. A shell may have gaps between its marks, so its centre is a mean and needn't be a level. Weight in a distant band can pull a mark far out, and the centre too.", "Densities of states are of both spins, and are converged to about 5%, except beside narrow peaks and in dips. Those at the Fermi level are averaged over about 0.1 eV, so beside a steep edge they take in its tail.", "The rest of the states lies in shells that aren't named, such as most elements' outer s, or in no orbital, as between the atoms. Most metals' empty p shells aren't projected on, so their neighbours' counts and shares take in part of that weight.", "These states are calculated without spin–orbit coupling, which would split Hf 5d."], "structure": {"cell": {"a": 6.94, "c": 3.474}, "sites": [["Hf", "3f", 0.4113, 0, 0], ["Ni", "2d", "1/3", "2/3", 0.5], ["Pd", "1a", 0, 0, 0], ["Al", "3g", 0.7368, 0, 0.5]], "relaxed_in": "r²SCAN", "starting_structure": "a calculated one from the Open Quantum Materials Database"}, "values": {"filled_shells": {"Hf 5d": {"electrons_per_atom": 3.1, "centre_eV": -2.54, "lower_mark_eV": -5.5, "upper_mark_eV": -0.5}, "Ni 3d": {"electrons_per_atom": 8.8, "centre_eV": -2.44, "lower_mark_eV": -3.3, "upper_mark_eV": -1.3}, "Pd 4d": {"electrons_per_atom": 9.2, "centre_eV": -4.57, "lower_mark_eV": -6.0, "upper_mark_eV": -2.8}, "Al 3p": {"electrons_per_atom": 2.4, "centre_eV": -3.15, "lower_mark_eV": -6.6, "upper_mark_eV": -0.6}}, "states_at_the_fermi_level_per_eV_per_atom": 0.36, "mean_states_per_eV_per_atom_in_ranges_from_the_fermi_level": {"−1.5 to 0 eV": 0.62, "−0.3 to 0 eV": 0.44, "0 to 0.3 eV": 0.3, "0 to 1.5 eV": 0.59}, "shares_at_the_fermi_level_percent": {"Hf 5d": 49, "Ni 3d": 21, "Al 3p": 16, "Pd 4d": 2, "the rest": 12}, "states_at_the_fermi_level_per_eV_per_atom_of_its_element": {"Hf 5d": 0.53, "Ni 3d": 0.33, "Pd 4d": 0.08, "Al 3p": 0.17}}, "ground_state": {"method": "r²SCAN", "program": "our DFT code", "energy_above_hull_meV_per_atom": 18, "magnetic_order": "none"}, "notes_on_the_results": {"notes": ["Within 1.5 eV of the Fermi level the density of states, per eV and atom and averaged over about 0.1 eV, is highest (0.96) at +1.05 eV. Within 1.5 eV of the Fermi level it is lowest (0.30) at +0.15 eV."]}, "run_times": {"this_property": ["Our DFT code, r²SCAN single point with density of states (9 atoms, 360 k-points, 2,299-point k-mesh for the density of states): 75 s on 4 vCPUs (AMD EPYC)."]}}